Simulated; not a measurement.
{"formula": "CuTi3Sn2(PO4)6", "space_group": "P1", "property": "relaxed structure and formation energy", "method": {"name": "r²SCAN+U (U = 1.4 eV on Ti)", "program": "dft", "known_error": "On oxides and halides with a U in our tests, it missed measured formation enthalpies by 0.03 eV per atom and volumes by 1% on average. Its competing phases and elements may have used any of our builds. Put on one zero, their energies agreed within 0.13 meV per atom in nine of ten, but about one magnetic run in fifty ended in another state."}, "notes": ["The values with spin–orbit coupling rest on a further run, with no atom moved and the spins started along c. All the others leave it out.", "The hull is built from a list of measured and predicted phases of these elements, in the same method. Most of those were relaxed by a learned potential and then loosely by DFT, which in a few left the potential's cell as it was.", "The energies of the metals with a U, and of O₂, F₂ and Cl₂, each have a shift that is fitted to measured formation enthalpies.", "A label such as Ti1 counts that element's sites, in the structure's order.", "r²SCAN binds monovalent Cu in oxides too weakly against divalent Cu and the metal, by about 0.1 eV for each Cu atom in our test against measurement. So it makes Cu₂O unstable against CuO and Cu, though the real one is stable.", "r²SCAN+U can choose the wrong magnetic order, or give one to a crystal that really has none."], "caution": "Some of these results are doubtful; see the notes after them.", "values": {"formation_energy_eV_per_atom": -2.521, "energy_above_hull_meV_per_atom": 42, "band_gap_eV": 1.02, "gap_is_direct": false, "least_direct_gap_eV": 1.04, "density_g_per_cm3": 3.61, "volume_Å3_per_atom": 12.98, "magnetic_order": "ferromagnetic", "kind_of_order_is_decided_in_this_method": false, "net_moment_μB_per_formula_unit": 1.0, "formation_energy_with_spin_orbit_eV_per_atom": -2.519, "band_gap_with_spin_orbit_eV": 1.02, "dimensions_of_bonding": 3, "is_polar": true, "nearest_neighbours_Å": {"P–O": 1.5, "Ti–O": 1.84, "Cu–O": 1.9, "Sn–O": 2.13}, "neighbours": {"Cu": "6 O (4 at 1.90 to 2.04 and 2 at 2.35 to 2.43 Å) [CuO₆ octahedron, uneven bonds, angles 71 to 109°]", "Ti1 and Ti2": "6 O at 1.89 to 2.01 Å [TiO₆ octahedron, angles 86 to 93°]", "Ti3": "6 O (3 at 1.84 to 1.85 and 3 at 2.08 to 2.16 Å) [TiO₆ octahedron, uneven bonds, angles 73 to 103°]", "Sn1": "3 O (1 at 2.13, 1 at 2.15 and 1 at 2.21 Å) [SnO₃ trigonal pyramid]", "Sn2": "3 O (1 at 2.25, 1 at 2.26 and 1 at 2.27 Å) [SnO₃, with angles of 68, 69 and 70°]", "P1, P2, P3, P4, P5 and P6": "4 O at 1.50 to 1.57 Å", "O1, O2, O3, O6, O8, O9, O10, O11, O12, O13, O14, O16, O17, O19 and O23": "1 P at 1.51 to 1.57 Å and 1 Ti at 1.84 to 2.01 Å (P–O–Ti 144 to 159°)", "O4 and O7": "1 P at 1.54 Å, 1 Sn at 2.13 to 2.15 Å and 1 Cu at 2.35 to 2.43 Å", "O5, O20 and O22": "1 P at 1.50 to 1.51 Å and 1 Cu at 1.90 to 2.02 Å (P–O–Cu 124 to 135°)", "O15, O18 and O24": "1 P at 1.56 Å, 1 Ti at 2.08 to 2.16 Å and 1 Sn at 2.25 to 2.27 Å", "O21": "1 P at 1.56 Å, 1 Cu at 2.04 Å and 1 Sn at 2.21 Å"}, "shortest_distances_of_other_pairs_Å": {"Cu–Sn": 3.11, "Ti–Sn": 3.24}, "lowest_mixture_of_other_formulas": [{"formula": "Ti4Sn(PO4)6", "space_group": "R-3", "share_of_atoms": 0.729, "formation_energy_eV_per_atom": -2.755, "structure_is_by_analogy": true}, {"formula": "Sn5(PO4)6", "space_group": "R-3", "share_of_atoms": 0.243, "formation_energy_eV_per_atom": -2.275, "structure_is_by_analogy": true}, {"formula": "Cu", "share_of_atoms": 0.028}], "energy_above_that_mixture_meV_per_atom": 42}, "structure": {"cell": {"a": 8.279, "b": 8.363, "c": 9.074, "alpha": 62.8, "beta": 63.97, "gamma": 60.42}, "sites": [["Cu", "1a", 0, 0, 0], ["Ti", "1a", 0.3263, 0.3005, 0.0733], ["Ti", "1a", 0.5347, 0.5082, 0.4543], ["Ti", "1a", 0.838, 0.8077, 0.5479], ["Sn", "1a", 0.1471, 0.1254, 0.5993], ["Sn", "1a", 0.7112, 0.6622, 0.9657], ["P", "1a", 0.1463, 0.4091, 0.763], ["P", "1a", 0.2154, 0.9039, 0.261], ["P", "1a", 0.4396, 0.6836, 0.7609], ["P", "1a", 0.6423, 0.2023, 0.2604], ["P", "1a", 0.7087, 0.1139, 0.7731], ["P", "1a", 0.9313, 0.6136, 0.2564], ["O", "1a", 0.0504, 0.8819, 0.4339], ["O", "1a", 0.1357, 0.4648, 0.2123], ["O", "1a", 0.1579, 0.413, 0.9239], ["O", "1a", 0.1597, 0.2101, 0.7843], ["O", "1a", 0.1872, 0.8715, 0.1242], ["O", "1a", 0.2164, 0.1052, 0.2095], ["O", "1a", 0.2403, 0.8472, 0.78], ["O", "1a", 0.2942, 0.4721, 0.6008], ["O", "1a", 0.4061, 0.7523, 0.3017], ["O", "1a", 0.4411, 0.5034, 0.9166], ["O", "1a", 0.4959, 0.1885, 0.2109], ["O", "1a", 0.503, 0.6473, 0.5904], ["O", "1a", 0.5291, 0.1318, 0.9249], ["O", "1a", 0.5459, 0.3825, 0.3168], ["O", "1a", 0.5923, 0.7521, 0.746], ["O", "1a", 0.6746, 0.2658, 0.6038], ["O", "1a", 0.6764, 0.0242, 0.4254], ["O", "1a", 0.7825, 0.9133, 0.7492], ["O", "1a", 0.7846, 0.5211, 0.3135], ["O", "1a", 0.8249, 0.2073, 0.1171], ["O", "1a", 0.8743, 0.123, 0.805], ["O", "1a", 0.8893, 0.7946, 0.1067], ["O", "1a", 0.9119, 0.6533, 0.4176], ["O", "1a", 0.9432, 0.5621, 0.7406]], "relaxed_in": "r²SCAN+U (U = 1.4 eV on Ti)", "before_relaxation": {"source": "a calculated one from the Materials Project", "space_group": "R3", "cell": {"a": 8.654, "c": 22.498}, "sites": [["Cu", "3a", 0, 0, 0], ["Ti", "3a", 0, 0, 0.1979], ["Ti", "3a", 0, 0, 0.496], ["Ti", "3a", 0, 0, 0.7039], ["Sn", "3a", 0, 0, 0.3468], ["Sn", "3a", 0, 0, 0.8604], ["P", "9b", 0.0001, 0.2894, 0.0966], ["P", "9b", 0.0481, 0.6691, 0.265], ["O", "9b", 0.0043, 0.8173, 0.5418], ["O", "9b", 0.0237, 0.1883, 0.7604], ["O", "9b", 0.0256, 0.2138, 0.04], ["O", "9b", 0.0304, 0.8402, 0.261], ["O", "9b", 0.1543, 0.6837, 0.3219], ["O", "9b", 0.1562, 0.4706, 0.8207], ["O", "9b", 0.1647, 0.4801, 0.1056], ["O", "9b", 0.1655, 0.6952, 0.5989]]}}, "notes_on_the_results": {"notes": ["DFT reaches this structure both by itself and after a learned potential has taken the relaxation's first steps. No distortion of lower symmetry was looked for, except any that an order of spins or orbitals brings, so the crystal may be unstable against one.", "The crystal's relaxation began in space group R3 with 36 atoms in the primitive cell, and didn't keep that symmetry.", "Through its 6 O, Cu shares a face with 1 Sn, and corners with 6 P. Through their 6 O, Ti1 and Ti2 each share corners with 6 P. Through its 6 O, Ti3 shares a face with 1 Sn, and corners with 6 P. Through its 3 O, Sn1 shares a face with 1 Cu, and corners with 3 P. Through its 3 O, Sn2 shares a face with 1 Ti, and corners with 3 P. Through their 4 O, P1, P3 and P5 each share corners with 1 Cu, 3 Ti and 2 Sn. Through their 4 O, P2, P4 and P6 each share corners with 1 Cu and 3 Ti.", "The formation energy is relative to fcc Cu, Ti's fitted energy, grey Sn, black P (measured enthalpies usually start from red P or else from white P, which lies higher) and O₂'s fitted energy.", "No other structure of this formula was found to lie lower.", "The magnetic order is undecided, since the lowest states are too close to rank with confidence. The spins lie 8.3 Å or more apart and hardly couple, so they would be paramagnetic at all but the lowest temperatures.", "The starting structure's symmetry leaves electrons in a partly filled degenerate level, so strains that split it were tried too, and led to this state.", "Occupations of the d shells' natural orbitals, out of 1 for each spin, with U = 1.4 eV on Ti: Ti3, 0.27, 0.26, 0.18, 0.17, 0.15 in both spins; Ti2, 0.27, 0.26, 0.17, 0.16 × 2 in both spins; Ti1, 0.27, 0.26, 0.17, 0.16, 0.15 in both spins.", "The band gap is indirect, from the zone-boundary point k = (0.5, 0.5, 0.5) to Γ. Both edges of the gap belong to the minority spin. The least direct gap within one spin lies at the zone-boundary point k = (0, 0.5, 0.5). Here k is in the reciprocal axes of the conventional cell.", "The crystal has moments on Cu, which has no U, and in our tests on such compounds the gap in r²SCAN+U was typically a third of HSE06's."]}, "run_times": {"relaxation_and_ground_state": ["The learned potential PET-MAD, first guess at the structure, which DFT may not use (36 atoms): 16 s on 4 vCPUs (AMD EPYC).", "r²SCAN+U single point, 8 runs (spin-polarised): from 30 s (36 atoms, 4×4×4 k-mesh, light settings) to 2.5 min (36 atoms, 6×6×6 k-mesh) on 16 vCPUs (AMD EPYC), summing to 7.7 min.", "r²SCAN+U relaxation, 2 runs (36 atoms, spin-polarised): 8.6 min (50 k-points, 15 steps) and 9.0 min (98 k-points, 12 steps) on 16 vCPUs (AMD EPYC).", "r²SCAN+U single point, 20 runs: from 11 s (36 atoms, 4×4×4 k-mesh, light settings) to 2.6 min (72 atoms, 48 k-points, spin-polarised) on 16 vCPUs, summing to 22 min.", "r²SCAN+U relaxation, 2 runs (spin-polarised): 3.8 min (36 atoms, 48 k-points, 14 steps) and 5.0 min (72 atoms, 24 k-points, 11 steps) on 16 vCPUs (AMD EPYC).", "r²SCAN+U single point with band energies, 3 runs (36 atoms, spin-polarised): from 48 s (3×3×3 k-mesh, bands at 17 k-points) to 3.0 min (100 k-points, bands at 122 k-points) on 16 vCPUs (AMD EPYC), summing to 6.0 min.", "r²SCAN+U+SOC single point with band energies (36 atoms, 3×3×3 k-mesh, bands at 17 k-points): 1.7 min on 16 vCPUs (AMD EPYC).", "Together these used 17 vCPU-hours."]}}